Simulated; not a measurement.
{"formula": "GdCr2Al20", "space_group": "Fd-3m", "property": "electric field gradients and quadrupole couplings", "method": {"name": "r²SCAN", "program": "dft", "known_error": "In our tests on 74 crystals, none a known magnet or with a U, 83 quadrupole couplings lay typically 10% from the measured ones, but small ones can be far off, and in four salts with nearly degenerate d orbitals Fe's Mössbauer splittings were mostly 1.6 to 3 times too large."}, "notes": ["The gradients are for atoms at rest. Vzz is the tensor's principal value of largest size. A coupling is the size of eQVzz/h, for the isotope's tabulated quadrupole moment Q (Stone, IAEA, INDC(NDS)-0833, 2021). A site's number counts its element's sites in the structure's order.", "Spin–orbit coupling is left out, which can move the gradients at and beside Gd. In our tests it moved some heavy elements' by next to nothing, and Bi's in Bi₂Se₃ by over half.", "The gradients are those of the magnetic state, whose order, uneven filling of the orbitals or slight distortion can give a site a gradient or an asymmetry that the structure's symmetry forbids. Where it makes a site's atoms differ, the largest is given. An NQR line leaves out the hyperfine field of that order, which would split it.", "The remaining notes are on the crystal's structure and ground state.", "r²SCAN puts the magnetic metals Cr, Fe and Co too low in energy beside many of their compounds, so one that has been made can seem unstable, most of all where that element is among its competing phases.", "r²SCAN can give a metal moments that are too large, or that the real one lacks, and can choose the wrong order."], "caution": "Some of these results are doubtful; see the notes after them.", "structure": {"origin_choice": 2, "cell": {"a": 14.355}, "sites": [["Gd", "8a", 0.125, 0.125, 0.125], ["Cr", "16d", 0.5, 0.5, 0.5], ["Al", "16c", 0, 0, 0], ["Al", "48f", 0.4885, 0.125, 0.125], ["Al", "96g", 0.0584, 0.0584, 0.3264]], "relaxed_in": "r²SCAN", "starting_structure": "a measured one from the Crystallography Open Database"}, "values": {"sites": {"Gd": {"Vzz_1e21_V_per_m2": 0.0}, "Cr": {"Vzz_1e21_V_per_m2": -1.71, "asymmetry": 0.0, "isotope": "53Cr", "quadrupole_coupling_size_MHz": 6.21, "highest_NQR_line_MHz": 3.1}, "Al1": {"Vzz_1e21_V_per_m2": -1.33, "asymmetry": 0.0, "Vzz_axis": "along ⟨111⟩ (towards a neighbouring Gd)", "isotope": "27Al", "quadrupole_coupling_size_MHz": 4.73, "highest_NQR_line_MHz": 1.42}, "Al2": {"Vzz_1e21_V_per_m2": -3.03, "asymmetry": 0.19, "Vzz_axis": "along ⟨110⟩ (towards a neighbouring Cr)", "isotope": "27Al", "quadrupole_coupling_size_MHz": 10.7, "highest_NQR_line_MHz": 3.2}, "Al3": {"Vzz_1e21_V_per_m2": 1.39, "asymmetry": 0.37, "Vzz_axis": "along ⟨110⟩", "isotope": "27Al", "quadrupole_coupling_size_MHz": 4.92, "highest_NQR_line_MHz": 1.44}}}, "ground_state": {"method": "r²SCAN", "program": "dft", "energy_above_hull_meV_per_atom": 3, "magnetic_order": "ferromagnetic"}, "notes_on_the_results": {"notes": ["By Löwdin's projections, Al1's p orbital along the axis of Vzz holds 0.68 electrons, and the two across it 0.60 each on average; Al2's p orbital along the axis of Vzz holds 0.81 electrons, and the two across it 0.67 each on average; Al3's p orbital along the axis of Vzz holds 0.68 electrons, and the two across it 0.73 each on average. These counts move charge from anions to cations, so they compare only between sites with like neighbours, and to about 0.03 electron. In our tests an imbalance of under 0.2 electron followed the gradient poorly.", "At Cr, a coarser mesh of k-points may change the gradient by up to a quarter, or by 0.04 × 10²¹ V/m² where it is small."]}, "run_times": {"this_property": ["r²SCAN single point with electric field gradients, 2 runs (46 atoms, spin-polarised): 2.5 min (5×5×5 k-mesh) and 6.6 min (4×4×4 k-mesh) on 16 vCPUs (AMD EPYC).", "r²SCAN single point (46 atoms, 5×5×5 k-mesh, spin-polarised): 1.9 min on 16 vCPUs (AMD EPYC).", "Together these used 2.9 vCPU-hours."]}}